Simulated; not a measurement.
{"formula": "BaSrPt8B2", "space_group": "P6/mmm", "property": "orbital make-up of the electronic states", "method": {"name": "r²SCAN, with Löwdin's projections of the states", "program": "our DFT code", "known_error": "In our tests on 61 crystals, our DFT code and VASP agreed within 0.05 eV on a centre and 1 point on a share nine times in ten, but another choice of orbitals often changes a share by 10 to 60% of itself, and typically moves a centre by 0.1 eV, or by 0.3 for an early metal's d and 0.7 for a metal's p."}, "notes": ["Our DFT code projects the states on free atoms' orbitals, made orthogonal by Löwdin's method, and our own script averages over energy, so counts and shares are approximate.", "A shell's centre is the mean energy of the middle 80% of its filled states, over all its element's atoms, and its marks are the means around their 10% and 90% points. Its count includes its share of the bonds, so a formally empty shell has one too.", "Energies are from the Fermi level, and states are counted down to −12 eV, or −17 for Ba 5p and B 2p. A shell may have gaps between its marks, so its centre is a mean and needn't be a level. Weight in a distant band can pull a mark far out, and the centre too.", "Densities of states are of both spins, and are converged to about 5%, except beside narrow peaks and in dips. Those at the Fermi level are averaged over about 0.1 eV, so beside a steep edge they take in its tail.", "The rest of the states lies in shells that aren't named, such as most elements' outer s, or in no orbital, as between the atoms. Most metals' empty p shells aren't projected on, so their neighbours' counts and shares take in part of that weight.", "The empty d shells of Ba and Sr are projected on for the shares, and not for the counts.", "The d shells of Ba and Sr are wide enough to take in part of the neighbours' states, so their weight at the Fermi level can be too high.", "These states are calculated without spin–orbit coupling, which would split Ba 5p and Pt 5d."], "structure": {"cell": {"a": 5.608, "c": 7.527}, "sites": [["Ba", "1a", 0, 0, 0], ["Sr", "1b", 0, 0, 0.5], ["Pt", "2d", "1/3", "2/3", 0.5], ["Pt", "6i", 0.5, 0, 0.1994], ["B", "2c", "1/3", "2/3", 0]], "relaxed_in": "r²SCAN", "starting_structure": "a calculated one from the Open Quantum Materials Database"}, "values": {"filled_shells": {"Ba 5p": {"electrons_per_atom": 5.9, "centre_eV": -12.94, "lower_mark_eV": -13.3, "upper_mark_eV": -9.2}, "Pt 5d": {"electrons_per_atom": 9.0, "centre_eV": -3.14, "lower_mark_eV": -5.7, "upper_mark_eV": -0.8}, "B 2p": {"electrons_per_atom": 2.6, "centre_eV": -5.04, "lower_mark_eV": -7.8, "upper_mark_eV": -1.1}}, "states_at_the_fermi_level_per_eV_per_atom": 0.43, "mean_states_per_eV_per_atom_in_ranges_from_the_fermi_level": {"−1.5 to 0 eV": 0.87, "−0.3 to 0 eV": 0.66, "0 to 0.3 eV": 0.3, "0 to 1.5 eV": 0.32}, "shares_at_the_fermi_level_percent": {"Pt 5d": 75, "B 2p": 7, "Sr 4d": 2, "Ba 5d": 2, "the rest": 14}, "states_at_the_fermi_level_per_eV_per_atom_of_its_element": {"Ba 5d": 0.079, "Sr 4d": 0.12, "Pt 5d": 0.48, "B 2p": 0.19}}, "ground_state": {"method": "r²SCAN", "program": "our DFT code", "energy_above_hull_meV_per_atom": 59, "magnetic_order": "none"}, "notes_on_the_results": {"notes": ["Within 1.5 eV of the Fermi level the density of states, per eV and atom and averaged over about 0.1 eV, is highest (1.41) at −0.80 eV. It stays above half of that from −1.08 to −0.18 eV. Within 1.5 eV of the Fermi level it is lowest (0.20) at +0.40 eV.", "The remaining notes are on the crystal's structure and ground state.", "The crystal lies 59 meV per atom above another structure of this formula, one from OQMD in space group P6/mmm too but with its atoms arranged differently."]}, "run_times": {"this_property": ["Our DFT code, r²SCAN single point with density of states, 2 runs (12 atoms, 320 k-points, 1,764-point k-mesh for the density of states): 9 to 14 s each on 16 vCPUs (AMD EPYC).", "Of these, the runs added for the analysis of the shells (methods run: r²SCAN) used 2.4 vCPU-minutes.", "Of these, the runs added for the analysis of the Fermi level (methods run: r²SCAN) used 3.7 vCPU-minutes.", "A calculation may also rest on runs that weren't added for it."]}}